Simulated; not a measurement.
{"title": "Condensation, on hydroxylated α-Al₂O₃(0001), with 15.3 bridging OH per nm²: first AlMe₃ monomer binds at O–H and loses Me as CH₄; then H₂O replaces the grafted group's Me with OH, releasing CH₄ (twice); and in this step the grafted group loses OH as H₂O to another O–H", "sort": "condensation", "process": "Steps of this sort occur in a film's cross-linking during atomic layer deposition. These molecules and this surface are one of many combinations that were calculated for comparison, and need not be a working process.", "equation": "O–H* + O–Al(OH)₂* → (O)₂Al(OH)* + H₂O", "notation": "A star marks what is bound to the surface. The atoms before a grafted atom count the surface's hydrogens that its ligands have taken, and it may be bonded to more. Me is methyl.", "surface": "hydroxylated α-Al₂O₃(0001), with 15.3 bridging OH per nm², carrying the product of O–H* + AlMe₃ → O–AlMe₂* + CH₄, and then of O–AlMe₂* + H₂O → O–AlMe(OH)* + CH₄, and then of O–AlMe(OH)* + H₂O → O–Al(OH)₂* + CH₄. Its Al atom is bonded to one O and one OH of the face's own", "molecules": ["AlMe₃, trimethylaluminium (TMA)", "H₂O, water"], "series": [{"series": "on several surfaces: first AlMe₃ monomer binds at X–H and loses Me as CH₄; then H₂O replaces the grafted group's Me with OH, releasing CH₄ (twice); and in this step the grafted group loses OH as H₂O to another X–H", "what_changes": "the surface", "here": "hydroxylated α-Al₂O₃(0001), with 15.3 bridging OH per nm²"}, {"series": "on hydroxylated α-Al₂O₃(0001), with 15.3 bridging OH per nm²: first MMe₃ binds at O–H and loses Me as CH₄; then H₂O replaces the grafted group's Me with OH, releasing CH₄ (twice); and in this step the grafted group loses OH as H₂O to another O–H", "what_changes": "the central atom M", "here": "Al"}], "method": {"slab": "The slab was cut from the bulk crystal, with 4 Al–O₃–Al layers, of which the lowest is held. Each outer Al was replaced by three H. Its back is bare and relaxed. The cell has r²SCAN+rVV10's own lattice constants. For this record DFT relaxed all but the 35 held atoms of the slab's 158 (Al₅₀H₂₂O₈₆), in a periodic cell of 12.58 by 12.58 Å at 120° (1.37 nm²) that is 22.5 Å high. Any DFT that went into making the slab beforehand, as for its lattice constants, was done in our DFT code, another plane-wave PAW code.", "dft": "Plane-wave PAW DFT in VASP 6.6.1, with a cutoff of 500 eV, the Γ point alone, Gaussian smearing of 0.01 eV and a dipole correction. Each gas is one molecule in a box, at the same cutoff. The PAW datasets are VASP's Al, H_GW and O_GW_new, whose projectors are applied in real space on slabs. Structures were converged on r²SCAN+rVV10's own forces, to 0.03 eV/Å unless a doubt says otherwise, by our optimiser, in which a learned potential only chooses the next point. Each energy is then a single point from a fresh start, with its total moment held at a whole number. Where a closed shell on a slab had orbitals that polarise easily, or a narrow gap, a start with opposed moments was tried too, and a triplet if that won, if the gap was narrow or, in r²SCAN+rVV10, if one atom had filled and empty levels close together. A molecule with a small gap was tried at other total moments. Other methods began from r²SCAN+rVV10's moments, and on a slab kept an open shell's total. The lowest state is given, and that search can miss a lower one. The values in HSE06-D3(BJ), rev-vdW-DF2 and RPBE are such single points on r²SCAN+rVV10's structures, and not those methods' own minima or saddles. RPBE has no dispersion term, so can put a state that dispersion binds, as it does a large adsorbed molecule, far too high. Short launches in RPBE start each run, seed its spins, and print the charges of r²SCAN+rVV10's orbitals, which they then hold still. Their energies and forces, of which VASP can warn, aren't used.", "search": "Paths were searched with the potential PET-MAD (PET-MAD-S 1.6, learned from r²SCAN without spin), with D3(BJ) added. From 18 choices of reacting atoms it relaxed 198 poses with the bonds half made, tried to climb from 32 of them to saddles, and drove the bonds from 20 other starts, and found 34 paths, repeats included. The choices were of these sorts: at an OH bonded to two Al, with that group's own hydrogen; at an OH bonded to two Al, with the proton of a neighbour, an OH bonded to two Al. A second learned potential made 163 further searches for saddles. 9 of the lowest paths were then tried in DFT. The record gives one that runs downhill from the gas if there is one, and otherwise the lowest, preferring those without side reactions. Each saddle has a negative curvature in DFT, and was followed down on both sides. A lower path, or another reaction altogether, may exist.", "zero_point_terms": "They are harmonic, from the vibrations of 12 atoms at and around the reacting bonds, with all the others held. Each is for r²SCAN+rVV10's own states, and needn't suit a method whose value is between others. DFT's are from central differences of 0.03 Å, which soften the turning of an X–H, so that a free H₂'s or HF's reads up to about 200i cm⁻¹. "}, "known_errors": ["This sort of step hasn't been checked against measurements. Where 17 of our saddles' energies from the gas were set against experiments, mostly for small molecules on silicon and metals, r²SCAN+rVV10 was off by 0.38 eV on average (70% of their mean size), and too low in 16. On the same structures the error was 0.30 eV (55%) in rev-vdW-DF2, 0.28 eV (51%) in RPBE. These checks, and any counts of repeated searches, are from calculations in our DFT code, another code. On our DFT code's structures for 81 cases, VASP's barriers and energies differed from that code's by a mean 0.016 eV in r²SCAN+rVV10 (1.4% of their mean size), by 0.009 eV or less in HSE06-D3(BJ) and RPBE (under 1%), and by 0.031 eV in rev-vdW-DF2 (3%). In the 38 quickest of 64 cases that were repeated whole, r²SCAN+rVV10's values differed by a median 0.013 eV (1%). But three of those searches ended with another path or site, and had values up to fourfold, or 1.5 eV, apart.", "In 97 random steps of this kind, searched with one potential, a second search with twice the tries found a path more than 0.1 eV lower, or one with no barrier, in 16, where barriers averaged 0.9 eV. Three slower ones hadn't ended, and neither search can find a mechanism that wasn't among its routes.", "In our DFT code, a finer k-mesh moved barriers and reaction energies by under 0.01 eV on average (under 1%), and by 0.17 eV at most.", "Energies are electronic ones, extrapolated to no smearing, with no zero-point, thermal or entropy terms and no spin–orbit coupling. They hold for this slab and coverage, and the slab's size wasn't varied for this case."], "doubts": ["Some of these results are doubtful; see the notes after them."], "reacting_bonds": {"site_and_mechanism": "at an OH bonded to two Al, with that group's own hydrogen", "bonds_to_form": ["H157–O153", "Al152–O121"], "bonds_to_break": ["O121–H157"], "bonds_free_to_break_or_stay": ["Al152–O153"]}, "outcome": "One saddle was found on the path. The path's largest rise is from the surface before the step to the products apart.", "values": [{"quantity": "barrier", "definition": "The energy of the saddle less that of the surface before the step. The path itself starts 0.10 eV above the latter, and no barrier between those two was calculated.", "eV": {"r²SCAN+rVV10": 0.74, "HSE06-D3(BJ)": 0.77, "rev-vdW-DF2": 0.71, "RPBE": 0.75}, "agreement": "The slab's 3 methods with dispersion span 0.06 eV, or 8% of r²SCAN+rVV10's value.", "zero_point_term_to_add_eV": {"r²SCAN+rVV10": -0.08}}, {"quantity": "reverse barrier", "definition": "The energy of the saddle less that of the path's end.", "eV": {"r²SCAN+rVV10": 0.37, "HSE06-D3(BJ)": 0.39, "rev-vdW-DF2": 0.36, "RPBE": 0.39}, "agreement": "The slab's 3 methods with dispersion span 0.03 eV, or 8% of r²SCAN+rVV10's value.", "zero_point_term_to_add_eV": {"r²SCAN+rVV10": -0.13}}, {"quantity": "largest rise", "definition": "Each method's own largest rise from one state to a later one, between the reactants and the products, among the states that it calculated. In r²SCAN+rVV10 it's from the surface before the step to the products apart.", "eV": {"r²SCAN+rVV10": 1.03, "HSE06-D3(BJ)": 0.92, "rev-vdW-DF2": 0.89, "RPBE": 0.75}, "agreement": "The slab's 3 methods with dispersion span 0.14 eV, or 14% of r²SCAN+rVV10's value.", "zero_point_term_to_add_eV": {"r²SCAN+rVV10": -0.11}}, {"quantity": "reaction energy", "definition": "The energy of the products apart less that of the surface before the step. It's negative where the step releases energy. The surface after was relaxed from this path's end, and may not be in its lowest form.", "eV": {"r²SCAN+rVV10": 1.03, "HSE06-D3(BJ)": 0.92, "rev-vdW-DF2": 0.89, "RPBE": 0.39}, "agreement": "The slab's 3 methods with dispersion agree on the sign, and span 0.14 eV, or 14% of r²SCAN+rVV10's value. RPBE, without dispersion, has the same sign as r²SCAN+rVV10.", "zero_point_term_to_add_eV": {"r²SCAN+rVV10": -0.11}}, {"quantity": "reaction energy to the lowest product found", "definition": "The same equation's energy, to the lowest product of a separate search over sites and conformers, which a learned potential proposed and DFT relaxed. No path to that product was calculated. This case's series take this value. Its route or site, before it relaxed: with the Al set on two O of the face's, in a search over the places beside its anchor. In it O128 is bonded to H154, Al109 and Al100; O133 is bonded to Al152, Al107 and Al105; Al152 is bonded to O114, O153, O133 and O122.", "eV": {"r²SCAN+rVV10": 0.29, "HSE06-D3(BJ)": 0.21, "rev-vdW-DF2": 0.25, "RPBE": -0.1}, "agreement": "The slab's 3 methods with dispersion agree on the sign, and span 0.08 eV, or 28% of r²SCAN+rVV10's value. RPBE, without dispersion, has the opposite sign to r²SCAN+rVV10."}, {"quantity": "reaction energy before anything leaves", "definition": "The energy of the path's end less that of the surface before the step.", "eV": {"r²SCAN+rVV10": 0.37, "HSE06-D3(BJ)": 0.38, "rev-vdW-DF2": 0.35, "RPBE": 0.36}, "agreement": "The slab's 3 methods with dispersion agree on the sign, and span 0.03 eV, or 8% of r²SCAN+rVV10's value. RPBE, without dispersion, has the same sign as r²SCAN+rVV10.", "zero_point_term_to_add_eV": {"r²SCAN+rVV10": 0.04}}, {"quantity": "desorption energy of what leaves", "definition": "The energy of the products apart less that of the path's end. It includes the surface's relaxation afterwards, and no barrier to it was searched for.", "eV": {"r²SCAN+rVV10": 0.66, "HSE06-D3(BJ)": 0.54, "rev-vdW-DF2": 0.54, "RPBE": 0.03}, "agreement": "The slab's 3 methods with dispersion agree on the sign, and span 0.12 eV, or 18% of r²SCAN+rVV10's value.", "zero_point_term_to_add_eV": {"r²SCAN+rVV10": -0.15}}], "rate_constants": {"about": "log₁₀ of rates in s⁻¹ over one saddle at one site, by harmonic transition-state theory. Each takes its method's energies, and r²SCAN+rVV10's quantum vibrations of the atoms that the zero-point terms cover, with those under 50 cm⁻¹ raised to that. The spread is that of the methods with dispersion. It isn't the whole error, since tunnelling, other paths, anharmonic motion and the other atoms' entropy are left out. None is given where a barrier is too low for the theory, or from a molecule that the method binds by under 3kT. They haven't been checked against measurements, and aren't rates of growth or etching.", "tables": [{"of": "From the surface before the step over the saddle. The products lie above this saddle, so the whole step can be far slower.", "rates": [{"celsius": 100, "log10_per_second": {"r²SCAN+rVV10": 3.7, "HSE06-D3(BJ)": 3.3, "rev-vdW-DF2": 4.0, "RPBE": 3.5}, "spread_in_decades": 0.7}, {"celsius": 200, "log10_per_second": {"r²SCAN+rVV10": 5.6, "HSE06-D3(BJ)": 5.2, "rev-vdW-DF2": 5.8, "RPBE": 5.4}, "spread_in_decades": 0.6}, {"celsius": 300, "log10_per_second": {"r²SCAN+rVV10": 6.8, "HSE06-D3(BJ)": 6.5, "rev-vdW-DF2": 7.0, "RPBE": 6.6}, "spread_in_decades": 0.5}, {"celsius": 400, "log10_per_second": {"r²SCAN+rVV10": 7.6, "HSE06-D3(BJ)": 7.4, "rev-vdW-DF2": 7.8, "RPBE": 7.5}, "spread_in_decades": 0.4}]}, {"of": "Backwards from the path's end over the saddle. The molecule can desorb instead, so this doesn't rank gases by how readily they react.", "rates": [{"celsius": 100, "log10_per_second": {"r²SCAN+rVV10": 9.5, "HSE06-D3(BJ)": 9.2, "rev-vdW-DF2": 9.6, "RPBE": null}, "spread_in_decades": 0.4}, {"celsius": 200, "log10_per_second": {"r²SCAN+rVV10": 10.2, "HSE06-D3(BJ)": 10.0, "rev-vdW-DF2": 10.3, "RPBE": null}, "spread_in_decades": 0.3}, {"celsius": 300, "log10_per_second": {"r²SCAN+rVV10": 10.7, "HSE06-D3(BJ)": 10.5, "rev-vdW-DF2": 10.8, "RPBE": null}, "spread_in_decades": 0.3}, {"celsius": 400, "log10_per_second": {"r²SCAN+rVV10": 11.0, "HSE06-D3(BJ)": 10.9, "rev-vdW-DF2": 11.1, "RPBE": null}, "spread_in_decades": 0.2}]}]}, "notes": ["HSE06-D3(BJ)'s exact exchange is on VASP's coarser grid (PRECFOCK = Fast). "], "states": {"about": "All of these are r²SCAN+rVV10's, unless a key names another method. An atom's number is its place in the cell, and a bonded neighbour is any atom within about 1.3 times the sum of the covalent radii, which at a saddle can be a mere contact. Energies count from the surface before the step, with any arriving gas far away. An imaginary wavenumber is from DFT's curvature along a direction that the optimiser's model gave, so its size is roughly a lower limit. Stiff vibrations are the harmonic ones above 1300 cm⁻¹, of the atoms around the reacting bonds alone. A slab's gap and edges are those of the whole thin slab at its k-points, surface states and underside included, so they aren't the material's own. Where a molecule has no bound empty level, its LUMO is a state of its box. The dipole is the whole cell's, and is positive where its positive end is on top. Bader's charges are from VASP's smooth valence density, in basins that critic2 found, and in tests lay up to 0.23 e from those of our DFT code (about 6% of Si's, and 10% of H's). ", "in_order": [{"state": "the surface before the step", "is": "a minimum", "energy_eV": 0.0, "lengths_Å": {"H157–O153": 4.0, "Al152–O121": 2.83, "O121–H157": 0.98, "Al152–O153": 1.74}, "stiff_vibrations_per_cm": [3135, 3368, 3881, 3899], "bonded_neighbours_Å": {"O121": "H157 0.98, Al107 1.82, Al100 1.91", "Al152": "O153 1.74, O156 1.75, O114 1.75, O128 1.83", "O153": "H155 0.96, Al152 1.74", "H157": "O121 0.98"}, "bader_charges_e": {"O121": -1.53, "Al152": 2.48, "O153": -1.47, "H157": 0.68}, "gap_eV": {"r²SCAN+rVV10": 5.05, "HSE06-D3(BJ)": 5.74}, "band_edges_from_the_vacuum_eV": {"r²SCAN+rVV10": {"highest_filled": -5.74, "lowest_empty": -0.69}, "HSE06-D3(BJ)": {"highest_filled": -6.51, "lowest_empty": -0.77}}, "dipole_e_Å": 0.71}, {"state": "the path's start", "is": "a minimum", "energy_eV": 0.1, "lengths_Å": {"H157–O153": 2.75, "Al152–O121": 2.19, "O121–H157": 0.97, "Al152–O153": 1.74}}, {"state": "the saddle", "is": "a saddle", "energy_eV": 0.74, "lengths_Å": {"H157–O153": 1.19, "Al152–O121": 1.92, "O121–H157": 1.24, "Al152–O153": 1.93}, "angles_deg": {"O121–H157–O153": 142, "Al152–O153–H157": 73, "H157–O121–Al152": 72, "O153–Al152–O121": 73}, "imaginary_wavenumber_per_cm": 831, "stiff_vibrations_per_cm": [1367, 1818, 3411, 3817, 3856], "bonded_neighbours_Å": {"O121": "H157 1.24, Al107 1.83, Al152 1.92, Al100 2.02", "Al152": "O156 1.73, O114 1.78, O128 1.87, O121 1.92, O153 1.93, H157 1.94", "O153": "H155 0.96, H157 1.19, Al152 1.93", "H157": "O153 1.19, O121 1.24, Al152 1.94"}, "bader_charges_e": {"O121": -1.58, "Al152": 2.49, "O153": -1.36, "H157": 0.64}, "gap_eV": {"r²SCAN+rVV10": 5.13, "HSE06-D3(BJ)": 5.87}, "dipole_e_Å": 0.4}, {"state": "the path's end", "is": "a minimum", "energy_eV": 0.37, "lengths_Å": {"H157–O153": 0.99, "Al152–O121": 1.78, "O121–H157": 2.44, "Al152–O153": 2.0}, "stiff_vibrations_per_cm": [1556, 3233, 3455, 3810, 3869], "bonded_neighbours_Å": {"O121": "Al152 1.78, Al107 1.80, Al100 1.95", "Al152": "O156 1.74, O121 1.78, O114 1.80, O128 1.92, O153 2.00", "O153": "H155 0.96, H157 0.99, Al152 2.00", "H157": "O153 0.99"}, "bader_charges_e": {"O121": -1.64, "Al152": 2.49, "O153": -1.36, "H157": 0.68}, "gap_eV": {"r²SCAN+rVV10": 4.9, "HSE06-D3(BJ)": 5.67}, "dipole_e_Å": 0.46}, {"state": "the surface after the step", "is": "a minimum", "lengths_Å": {"Al152–O121": 1.74}, "stiff_vibrations_per_cm": [3439, 3915], "bonded_neighbours_Å": {"O121": "Al152 1.74, Al107 1.80, Al100 1.97", "Al152": "O156 1.70, O114 1.74, O121 1.74, O128 1.84"}, "bader_charges_e": {"O121": -1.65, "Al152": 2.47}, "gap_eV": {"r²SCAN+rVV10": 5.08, "HSE06-D3(BJ)": 5.82}, "band_edges_from_the_vacuum_eV": {"r²SCAN+rVV10": {"highest_filled": -5.91, "lowest_empty": -0.83}, "HSE06-D3(BJ)": {"highest_filled": -6.71, "lowest_empty": -0.89}}, "dipole_e_Å": 0.54}, {"state": "the leaving gas", "is": "a molecule of H₂O", "lengths_Å": {"H157–O153": 0.96}, "stiff_vibrations_per_cm": [1634, 3777, 3880], "bonded_neighbours_Å": {"O153": "H157 0.96, H155 0.96", "H157": "O153 0.96"}, "bader_charges_e": {"O153": -1.22, "H157": 0.61}, "homo_lumo_gap_eV": {"r²SCAN+rVV10": 7.2, "HSE06-D3(BJ)": 7.95}}]}, "structures": {"about": "Positions in Å of the reacting groups and the atoms that hold them, with the vacuum along +z. The slab is periodic in its plane, so two bonded atoms may be printed a cell apart. The minima and saddles are r²SCAN+rVV10's.", "the path's start": "Al100 1.77 5.26 11.23; Al107 -0.88 4.68 11.73; O114 1.59 6.58 12.58; O121 0.75 4.33 12.58; O128 3.25 4.63 12.73; Al152 2.04 5.50 13.91; O153 1.15 4.62 15.12; H155 1.39 4.79 16.04; O156 3.26 6.43 14.80; H157 1.07 3.41 12.66", "the saddle": "Al100 1.74 5.24 11.22; Al107 -0.89 4.68 11.75; O114 1.62 6.55 12.55; O121 0.66 4.32 12.65; O128 3.26 4.63 12.77; Al152 1.85 5.31 13.80; O153 1.52 3.61 14.67; H155 1.02 3.72 15.48; O156 2.07 6.16 15.29; H157 0.87 3.63 13.66", "the path's end": "Al100 1.72 5.22 11.24; Al107 -0.87 4.67 11.75; O114 1.62 6.54 12.59; O121 0.67 4.27 12.58; O128 3.23 4.63 12.78; Al152 1.66 5.17 13.76; O153 1.98 3.48 14.78; H155 1.29 3.37 15.45; O156 1.36 5.86 15.32; H157 1.91 2.79 14.08"}, "notes_on_the_results": {"doubts": ["This path's product lies 0.7 eV above the lowest that was found in r²SCAN+rVV10, so the rise to it is this path's alone, and the step's may be far lower."]}, "run_times": ["search for the lowest product with the learned potential PET-MAD and D3(BJ), 4 runs (158 to 167 atoms): 389 to 850 s each on 16 vCPUs (AMD EPYC, Intel Xeon).", "first guesses at the step's saddles with the learned potential PET-MAD and D3(BJ), 4 runs (158 to 167 atoms): 690 to 1,152 s each on 16 vCPUs (AMD EPYC).", "relaxations with a learned potential, and not DFT, 4 runs (155 to 162 atoms): 13 to 49 s each on one shared H100.", "checks of the proposed structures with the learned potential PET-MAD and D3(BJ), 5 runs (158 to 167 atoms): 42 to 216 s each on 8 vCPUs (AMD EPYC, Intel Xeon).", "r²SCAN+rVV10 relaxation in VASP, with the learned potential PET-MAD choosing the steps (154 atoms): 700 s on 16 vCPUs (AMD EPYC).", "r²SCAN+rVV10 single point in VASP, after a rough start in RPBE, 28 runs (154 to 162 atoms): 247 to 821 s each on 32 vCPUs (AMD EPYC, Intel Xeon).", "r²SCAN+rVV10 relaxation of a molecule in VASP, with the learned potential PET-MAD choosing the steps, 3 runs (3 to 13 atoms): 84 to 1,055 s each on 8 vCPUs (AMD EPYC, Intel Xeon).", "r²SCAN+rVV10 single point of a molecule in VASP, after a rough start in RPBE, 3 runs (3 to 13 atoms): 78 to 161 s each on 8 vCPUs (AMD EPYC, Intel Xeon).", "r²SCAN+rVV10 relaxation in VASP, with the learned potential PET-MAD choosing the steps, 24 runs (155 to 162 atoms): 323 to 1,282 s each on 32 vCPUs (AMD EPYC, Intel Xeon).", "relaxations with the learned potential PET-MAD and D3(BJ), 4 runs (155 to 162 atoms): 165 to 306 s each on 16 vCPUs (AMD EPYC, Intel Xeon).", "search for the step's paths with the learned potential PET-MAD and D3(BJ) (158 atoms): 4,067 s on 16 vCPUs (Intel Xeon).", "searches for saddles and their ends with a learned potential, and not DFT, 3 runs (158 atoms): 26 to 204 s each on one shared H100.", "turning groups about their bonds, with no energies: 3 s on 4 vCPUs (Intel Xeon).", "r²SCAN+rVV10 search for saddles and their ends in VASP, with the learned potential PET-MAD choosing the steps (158 atoms): 27,501 s on 32 vCPUs (AMD EPYC).", "rev-vdW-DF2 single point in VASP, after a rough start in RPBE, 5 runs (155 to 158 atoms): 228 to 354 s each on 16 vCPUs (AMD EPYC, Intel Xeon).", "RPBE single point in VASP, after a rough start in RPBE, 5 runs (155 to 158 atoms): 178 to 248 s each on 16 vCPUs (AMD EPYC, Intel Xeon).", "HSE06-D3(BJ) single point in VASP, after a rough start in RPBE, 5 runs (155 to 158 atoms): 506 to 746 s each on 32 vCPUs (AMD EPYC).", "rev-vdW-DF2 single point of a molecule in VASP, after a rough start in RPBE (3 atoms): 24 s on 8 vCPUs (Intel Xeon).", "RPBE single point of a molecule in VASP, after a rough start in RPBE (3 atoms): 15 s on 8 vCPUs (Intel Xeon).", "HSE06-D3(BJ) single point of a molecule in VASP, after a rough start in RPBE (3 atoms): 20 s on 8 vCPUs (Intel Xeon).", "r²SCAN+rVV10 force constants by finite differences in VASP, 4 runs (155 to 158 atoms): 4,588 to 10,008 s each on 32 vCPUs (AMD EPYC, Intel Xeon).", "r²SCAN+rVV10 force constants by finite differences in VASP (3 atoms): 377 s on 8 vCPUs (Intel Xeon)."]}